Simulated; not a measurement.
{"material": "amorphous Zn₆₃Sn₃₇ oxide", "family": "amorphous oxide semiconductors", "design": {"base": "Sn", "second": "Zn", "second_percent": 63, "third": null, "third_percent": 0, "fourth": null, "fourth_percent": 0}, "nominal_atomic_percent": {"O": 57.81, "Sn": 15.61, "Zn": 26.58}, "method": "One cell of this glass, which learned potentials quenched from the melt and DFT then relaxed. One cell's values scatter about the glass's. Springs kept the hot anions from pairing. So fast a quench leaves more disorder than a real glass has, and the composition may really crystallise or unmix. VASP then calculated the cells in r²SCAN+rVV10 at one k-point, without spin. A cell counts as relaxed if no force is over 0.15 eV/Å. A learned potential proposes how the ions follow a strain or a field, and directions in which it slides are pinned. That can leave one cell's modulus a fifth too high. The moduli are Voigt's averages, an upper bound. Neighbours are counted within 1.32 times the cation's usual distance to its three nearest anions, and their means are over the cations. The mean bond length averages each kind of bond's median. The formation energy is from the elements' crystals and molecules, whose runs had their own cutoff and k-meshes, with no correction. The electrons' responses are plain r²SCAN's. The spectrum is of independent electrons on a finer mesh, with the empty bands raised by HSE06's shift. Tauc's line is fitted where α is 30,000 to 200,000 per cm, and no gap is given where it ends well below the cells' lowest transitions. The index is at 633 nm, from ε∞ in a finite field, with that spectrum's dispersion.", "check_against_measurements": {"summary": "Against measurements on dense films and bulk glasses of oxides and oxynitrides, this method's mean error, and its root-mean-square error in a change, were: density 1% low and 5% (45 cases); Young's modulus 18% low and 21% (29 cases); index 1% high and 3% (34 cases); dielectric constant κ 3% low and 37% (76 cases); Tauc gap 13% low and 23% (31 cases, and 1 with no value). Over amorphous materials of all sorts, they were 1% high and 2% for 50 bond lengths, and 1% high and 13% for 53 coordination numbers. No formation energy or thermal conductivity was compared.", "properties": {"density": {"bar": "met", "least_change_taken_as_resolved": "12%"}, "Young's modulus": {"bar": "missed, with an error in a change of 21% (23% among films), against a bar of 11% and 64% for predicting no change", "least_change_taken_as_resolved": "26%"}, "refractive index": {"bar": "missed, with an error in a change of 4.1% among films, against a bar of 3.5% and 19% for predicting no change", "least_change_taken_as_resolved": "7%"}, "dielectric constant κ": {"bar": "missed, with an error in a change of 37% (45% among films), against a bar of 15% and 90% for predicting no change", "least_change_taken_as_resolved": "57%"}, "mean bond length": {"bar": "missed, with an error in a change of 2.7% among films, against a bar of 2% and 22% for predicting no change", "least_change_taken_as_resolved": "4%"}, "mean coordination number": {"bar": "missed, with an error in a change of 13% (15% among films), against a bar of 10% and 69% for predicting no change", "least_change_taken_as_resolved": "17%"}}}, "atoms_in_the_cell": {"O": 59, "Sn": 16, "Zn": 27}, "density_g_per_cm3": 6.175, "youngs_modulus_gpa": 112.207, "mean_coordination": 4.953, "mean_bond_length_angstrom": 2.028, "formation_energy_ev_per_atom": -1.679, "bulk_modulus_gpa": 114.139, "shear_modulus_gpa": 41.989, "failures": [], "structure_from_the_learned_potential": {"cubic_cell_side_angstrom": 10.757, "positions_angstrom": {"O": [[4.818, 7.463, 1.559], [6.728, 3.814, 9.34], [2.496, 7.19, 3.214], [3.15, 9.739, 5.636], [3.599, 9.841, 9.07], [9.13, 3.708, 7.217], [2.072, 8.888, 0.517], [10.447, 6.835, 2.042], [1.149, 0.621, 0.217], [0.97, 4.049, 7.548], [8.406, 8.982, 7.181], [9.193, 8.4, 3.826], [7.207, 5.72, 0.57], [1.458, 4.295, 2.695], [8.654, 0.064, 9.307], [0.268, 8.437, 5.578], [9.412, 10.28, 1.248], [1.898, 1.51, 8.457], [6.647, 9.14, 9.3], [1.598, 1.263, 5.443], [4.063, 6.358, 5.426], [6.184, 10.488, 0.813], [3.792, 9.979, 2.743], [7.535, 0.001, 3.313], [9.753, 0.289, 5.216], [7.569, 2.93, 4.36], [7.065, 5.836, 3.31], [3.568, 3.926, 8.151], [4.953, 6.883, 8.468], [7.038, 7.03, 5.945], [10.3, 3.341, 4.851], [3.793, 1.506, 0.383], [6.624, 3.053, 1.456], [2.463, 1.42, 2.938], [9.253, 2.468, 10.279], [2.507, 3.55, 5.05], [0.761, 9.596, 3.038], [7.276, 1.152, 6.37], [9.558, 8.281, 10.065], [7.396, 8.279, 1.539], [4.068, 1.571, 6.406], [1.579, 6.293, 0.212], [1.17, 6.013, 5.11], [9.723, 5.084, 10.176], [5.345, 1.227, 4.153], [4.549, 4.88, 0.322], [5.582, 1.121, 8.742], [5.732, 8.8, 4.194], [4.557, 4.751, 3.296], [5.838, 4.268, 6.504], [7.483, 6.3, 8.537], [9.337, 5.887, 4.796], [9.365, 4.176, 1.888], [5.823, 9.647, 6.861], [1.184, 3.728, 10.401], [2.361, 6.655, 8.151], [10.436, 1.491, 2.666], [10.066, 6.609, 7.293], [0.827, 9.524, 7.867]], "Sn": [[3.495, 0.634, 4.524], [0.309, 4.94, 1.083], [5.661, 5.618, 1.87], [7.119, 0.087, 8.022], [10.489, 4.876, 6.16], [8.965, 7.661, 5.739], [2.806, 5.3, 4.085], [0.999, 2.553, 3.778], [6.557, 7.877, 7.699], [5.723, 9.196, 2.28], [2.393, 2.66, 6.927], [8.073, 3.901, 0.248], [9.539, 10.462, 3.301], [0.562, 7.625, 3.745], [2.114, 10.505, 1.75], [7.966, 9.527, 0.089]], "Zn": [[2.066, 5.077, 9.275], [8.561, 4.389, 3.655], [10.101, 1.286, 0.694], [3.985, 8.213, 4.782], [5.95, 2.57, 5.521], [2.946, 7.254, 1.248], [1.086, 7.597, 7.135], [5.919, 5.641, 9.749], [4.834, 0.128, 10.254], [8.452, 7.009, 2.489], [8.895, 2.052, 5.601], [0.339, 7.986, 0.428], [7.469, 4.543, 7.58], [6.544, 10.445, 5.017], [9.815, 9.493, 8.477], [10.297, 3.451, 8.947], [9.258, 6.591, 9.14], [2.254, 2.195, 10.285], [1.727, 10.482, 9.273], [4.03, 5.599, 7.211], [4.855, 2.995, 0.679], [0.654, 10.387, 6.031], [6.884, 1.791, 2.884], [5.978, 5.646, 4.977], [4.097, 10.561, 7.327], [3.424, 7.994, 8.98], [5.26, 2.969, 8.346]]}}, "structure_relaxed_by_dft": {"cubic_cell_side_angstrom": 10.741, "positions_angstrom": {"O": [[4.825, 7.449, 1.584], [6.735, 3.817, 9.311], [2.507, 7.202, 3.217], [3.127, 9.727, 5.631], [3.606, 9.815, 9.062], [9.114, 3.699, 7.196], [2.094, 8.877, 0.499], [10.438, 6.816, 2.035], [1.128, 0.611, 0.21], [0.965, 4.039, 7.524], [8.399, 8.99, 7.166], [9.187, 8.388, 3.814], [7.184, 5.705, 0.56], [1.446, 4.287, 2.681], [8.65, 0.07, 9.308], [0.279, 8.427, 5.565], [9.396, 10.269, 1.255], [1.914, 1.497, 8.435], [6.64, 9.126, 9.301], [1.59, 1.277, 5.442], [4.061, 6.339, 5.381], [6.198, 10.479, 0.83], [3.8, 9.958, 2.748], [7.524, 10.726, 3.325], [9.746, 0.291, 5.214], [7.538, 2.928, 4.367], [7.034, 5.817, 3.3], [3.56, 3.926, 8.152], [4.947, 6.877, 8.444], [7.024, 7.052, 5.929], [10.27, 3.348, 4.828], [3.746, 1.447, 0.438], [6.599, 3.034, 1.449], [2.454, 1.419, 2.944], [9.231, 2.464, 10.239], [2.502, 3.552, 5.039], [0.776, 9.588, 3.015], [7.266, 1.178, 6.388], [9.553, 8.27, 10.055], [7.399, 8.25, 1.54], [4.074, 1.587, 6.4], [1.589, 6.287, 0.207], [1.145, 5.995, 5.063], [9.708, 5.075, 10.16], [5.343, 1.221, 4.153], [4.525, 4.857, 0.294], [5.574, 1.125, 8.77], [5.716, 8.783, 4.212], [4.507, 4.686, 3.228], [5.815, 4.293, 6.492], [7.482, 6.307, 8.505], [9.281, 5.872, 4.801], [9.336, 4.169, 1.878], [5.817, 9.658, 6.863], [1.185, 3.715, 10.391], [2.365, 6.627, 8.123], [10.414, 1.498, 2.66], [10.051, 6.605, 7.275], [0.837, 9.497, 7.858]], "Sn": [[3.492, 0.634, 4.519], [0.303, 4.934, 1.075], [5.64, 5.594, 1.856], [7.111, 0.105, 8.03], [10.464, 4.875, 6.144], [8.95, 7.661, 5.728], [2.798, 5.287, 4.06], [0.991, 2.552, 3.773], [6.547, 7.885, 7.686], [5.75, 9.187, 2.304], [2.392, 2.668, 6.915], [8.048, 3.887, 0.238], [9.536, 10.451, 3.298], [0.565, 7.626, 3.73], [2.142, 10.505, 1.728], [7.965, 9.501, 0.096]], "Zn": [[2.114, 5.062, 9.285], [8.551, 4.367, 3.652], [10.072, 1.29, 0.685], [3.926, 8.201, 4.707], [5.923, 2.575, 5.534], [2.96, 7.247, 1.24], [1.09, 7.586, 7.129], [5.91, 5.641, 9.714], [4.831, 0.097, 10.261], [8.444, 6.97, 2.485], [8.881, 2.056, 5.602], [0.358, 7.977, 0.419], [7.458, 4.548, 7.551], [6.545, 10.429, 5.038], [9.81, 9.487, 8.465], [10.296, 3.453, 8.922], [9.256, 6.584, 9.124], [2.241, 2.174, 10.26], [1.731, 10.448, 9.273], [4.041, 5.592, 7.178], [4.789, 2.97, 0.746], [0.681, 10.367, 6.023], [6.868, 1.784, 2.888], [5.99, 5.659, 4.971], [4.079, 10.556, 7.322], [3.406, 7.969, 8.977], [5.242, 2.966, 8.376]]}}, "run_times": ["melt and quench on the learned potential PET-MAD-S 1.6 (with VASP's single points, to correct its pressure), 6 runs (97 to 102 atoms): 3,470 to 4,947 s each on 16 vCPUs (AMD EPYC).", "r²SCAN+rVV10 relaxation in VASP, 6 runs (97 to 102 atoms): 877 to 3,737 s each on 16 vCPUs (AMD EPYC).", "r²SCAN response to a field in VASP, 4 runs (97 to 102 atoms): 1,775 to 5,120 s each on 16 vCPUs (AMD EPYC, Intel Xeon).", "r²SCAN+rVV10 force constants in VASP, 4 runs (97 to 102 atoms): 1,577 to 1,899 s each on 16 vCPUs (AMD EPYC, Intel Xeon).", "r²SCAN+rVV10 elastic constants in VASP, 6 runs (97 to 102 atoms): 2,251 to 3,624 s each on 16 vCPUs (AMD EPYC, Intel Xeon).", "HSE06 levels in VASP, 4 runs (97 to 102 atoms): 354 to 401 s each on 16 vCPUs (AMD EPYC).", "r²SCAN optical spectrum in VASP, 4 runs (97 to 102 atoms): 1,473 to 2,473 s each on 16 vCPUs (AMD EPYC)."]}